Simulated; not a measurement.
{"series": "Core levels after adsorption of the compounds M(NMe2)4 on bare monoclinic ZrO₂(-111)", "what_changes": "the central atom M", "about": "These values are gathered from the members' own records, and the series may have further members that aren't given here. A pair of members is compared in the methods that have both. The methods disagree on it if two put it in opposite orders, each by more than any stated margin, and it's otherwise too close to tell if one is within that margin. Signs are counted likewise. A percentage is null where the mean size is within the margin. Agreement between methods doesn't show that they're right.", "quantities": [{"quantity": "shift of the named atom's line from the free molecule's, in eV", "methods_and_checks": ["Plane-wave PAW DFT in VASP 6.6.1, as the difference of total energies with and without a core hole, corrected on a surface for the hole's periodic images. Each functional takes the same structure, which r²SCAN+rVV10 in our DFT code relaxed, mostly from a learned potential's proposal. Each element's binding energies are tied to one measured line, so the functionals' agreement on their size shows little, and it's their changes between members that test them. The runs have a frozen core, and on our test molecules r²SCAN's 2p shifts of Al, Si, P and S were on average 6 to 7% larger than all-electron PySCF's, by up to 0.6 eV, and some metals' were off by as large a share or more. A small shift whose initial- and final-state parts nearly cancel can be off by a larger one. A member with unlike atoms of an element gives the sort that its note names. Unless the quantity names an element, that atom can be of another element from one member to the next, as the one that binds comes first. Outside metals each face has its own zero, its vacuum level, so a change of binding energy between faces includes that of their potentials, and spectra wouldn't show it as it stands. Members can differ in their site and coverage, and their own records have the known errors."], "members": [{"member": "Ti(NMe2)4", "note": "2p3/2 of Ti in Ti(NMe2)4, bonded to 4 N, and to 2 O of the surface; counted from free Ti(NMe2)4's Ti bonded to 4 N; its sort is unchecked against measurements", "r²SCAN": 0.84, "HSE06": 0.86, "PBEsol": 0.83}, {"member": "Zr(NMe2)4", "note": "3d5/2 of Zr in Zr(NMe2)4, bonded to 4 N, and to 2 O of the surface; counted from free Zr(NMe2)4's Zr bonded to 4 N; its sort is unchecked against measurements", "r²SCAN": 0.43, "HSE06": 0.4, "PBEsol": 0.42}, {"member": "Sn(NMe2)4", "note": "3d5/2 of Sn in Sn(NMe2)4, bonded to 4 N, and to 2 O of the surface; counted from free Sn(NMe2)4's Sn bonded to 4 N; its sort is unchecked against measurements", "r²SCAN": -0.56, "HSE06": -0.56, "PBEsol": -0.6}, {"member": "Hf(NMe2)4", "note": "4f7/2 of Hf in Hf(NMe2)4, bonded to 4 N, and to 2 O of the surface; counted from free Hf(NMe2)4's Hf bonded to 4 N; its sort is unchecked against measurements", "r²SCAN": 0.24, "HSE06": 0.21, "PBEsol": 0.23}], "agreement": {"margin": 0.1, "all methods": {"on_each_member's_sign": {"agree": 4, "disagree": 0}, "on_each_pair's_order": {"agree": 6, "disagree": 0}}, "HSE06 against r²SCAN": {"on_each_member's_sign": {"agree": 4, "disagree": 0}, "on_each_pair's_order": {"agree": 6, "disagree": 0}, "mean_difference": -0.01, "mean_absolute_difference_as_percent_of_the_mean_size": 3.9, "mean_absolute_difference_in_changes_between_members_as_percent_of_their_mean_size": 4.1}, "PBEsol against r²SCAN": {"on_each_member's_sign": {"agree": 4, "disagree": 0}, "on_each_pair's_order": {"agree": 6, "disagree": 0}, "mean_difference": -0.0175, "mean_absolute_difference_as_percent_of_the_mean_size": 3.4, "mean_absolute_difference_in_changes_between_members_as_percent_of_their_mean_size": 2.1}}}, {"quantity": "N 1s binding energy from the clean face's vacuum level, in eV", "methods_and_checks": ["Plane-wave PAW DFT in VASP 6.6.1, as the difference of total energies with and without a core hole, corrected on a surface for the hole's periodic images. Each functional takes the same structure, which r²SCAN+rVV10 in our DFT code relaxed, mostly from a learned potential's proposal. Each element's binding energies are tied to one measured line, so the functionals' agreement on their size shows little, and it's their changes between members that test them. The runs have a frozen core, and on our test molecules r²SCAN's 2p shifts of Al, Si, P and S were on average 6 to 7% larger than all-electron PySCF's, by up to 0.6 eV, and some metals' were off by as large a share or more. A small shift whose initial- and final-state parts nearly cancel can be off by a larger one. A member with unlike atoms of an element gives the sort that its note names. Unless the quantity names an element, that atom can be of another element from one member to the next, as the one that binds comes first. Outside metals each face has its own zero, its vacuum level, so a change of binding energy between faces includes that of their potentials, and spectra wouldn't show it as it stands. Members can differ in their site and coverage, and their own records have the known errors."], "members": [{"member": "Ti(NMe2)4", "note": "1s of N in Ti(NMe2)4, bonded to 2 C and Ti, and to Zr of the surface; its sort is unchecked against measurements", "r²SCAN": 402.63, "HSE06": 402.73, "PBEsol": 402.82}, {"member": "Zr(NMe2)4", "note": "1s of N in Zr(NMe2)4, bonded to 2 C and Zr, and to Zr of the surface; its sort is unchecked against measurements", "r²SCAN": 402.62, "HSE06": 402.71, "PBEsol": 402.8}, {"member": "Sn(NMe2)4", "note": "1s of N in Sn(NMe2)4, bonded to 2 C and Sn, and to Zr of the surface; its sort is unchecked against measurements", "r²SCAN": 402.96, "HSE06": 403.05, "PBEsol": 403.15}, {"member": "Hf(NMe2)4", "note": "1s of N in Hf(NMe2)4, bonded to 2 C and Hf, and to Zr of the surface; its sort is unchecked against measurements", "r²SCAN": 402.65, "HSE06": 402.73, "PBEsol": 402.83}], "agreement": {"margin": 0.1, "all methods": {"on_each_member's_sign": {"agree": 4, "disagree": 0}, "on_each_pair's_order": {"agree": 3, "disagree": 0, "too_close_to_tell": 3}}, "HSE06 against r²SCAN": {"on_each_member's_sign": {"agree": 4, "disagree": 0}, "on_each_pair's_order": {"agree": 3, "disagree": 0, "too_close_to_tell": 3}, "mean_difference": 0.09, "mean_absolute_difference_as_percent_of_the_mean_size": 0.0, "mean_absolute_difference_in_changes_between_members_as_percent_of_their_mean_size": 5.8}, "PBEsol against r²SCAN": {"on_each_member's_sign": {"agree": 4, "disagree": 0}, "on_each_pair's_order": {"agree": 3, "disagree": 0, "too_close_to_tell": 3}, "mean_difference": 0.185, "mean_absolute_difference_as_percent_of_the_mean_size": 0.0, "mean_absolute_difference_in_changes_between_members_as_percent_of_their_mean_size": 3.8}}}, {"quantity": "C 1s binding energy from the clean face's vacuum level, in eV", "methods_and_checks": ["Plane-wave PAW DFT in VASP 6.6.1, as the difference of total energies with and without a core hole, corrected on a surface for the hole's periodic images. Each functional takes the same structure, which r²SCAN+rVV10 in our DFT code relaxed, mostly from a learned potential's proposal. Each element's binding energies are tied to one measured line, so the functionals' agreement on their size shows little, and it's their changes between members that test them. The runs have a frozen core, and on our test molecules r²SCAN's 2p shifts of Al, Si, P and S were on average 6 to 7% larger than all-electron PySCF's, by up to 0.6 eV, and some metals' were off by as large a share or more. A small shift whose initial- and final-state parts nearly cancel can be off by a larger one. A member with unlike atoms of an element gives the sort that its note names. Unless the quantity names an element, that atom can be of another element from one member to the next, as the one that binds comes first. Outside metals each face has its own zero, its vacuum level, so a change of binding energy between faces includes that of their potentials, and spectra wouldn't show it as it stands. Members can differ in their site and coverage, and their own records have the known errors."], "members": [{"member": "Ti(NMe2)4", "note": "1s of C in Ti(NMe2)4, bonded to 3 H and N; the mean of 7 at 290.31 and 1 at 290.65 in r²SCAN; its sort is unchecked against measurements", "r²SCAN": 290.35, "HSE06": 290.38, "PBEsol": 290.31}, {"member": "Zr(NMe2)4", "note": "1s of C in Zr(NMe2)4, bonded to 3 H and N; the mean of 7 at 290.47 and 1 at 290.69 in r²SCAN; its sort is unchecked against measurements", "r²SCAN": 290.5, "HSE06": 290.5, "PBEsol": 290.5}, {"member": "Sn(NMe2)4", "note": "1s of C in Sn(NMe2)4, bonded to 3 H and N; the mean of 7 at 290.09 and 1 at 290.69 in r²SCAN; its sort is unchecked against measurements", "r²SCAN": 290.17, "HSE06": 290.19, "PBEsol": 290.14}, {"member": "Hf(NMe2)4", "note": "1s of C in Hf(NMe2)4, bonded to 3 H and N; the mean of 7 at 290.35 and 1 at 290.67 in r²SCAN; its sort is unchecked against measurements", "r²SCAN": 290.39, "HSE06": 290.39, "PBEsol": 290.4}], "agreement": {"margin": 0.1, "all methods": {"on_each_member's_sign": {"agree": 4, "disagree": 0}, "on_each_pair's_order": {"agree": 4, "disagree": 0, "too_close_to_tell": 2}}, "HSE06 against r²SCAN": {"on_each_member's_sign": {"agree": 4, "disagree": 0}, "on_each_pair's_order": {"agree": 5, "disagree": 0, "too_close_to_tell": 1}, "mean_difference": 0.0125, "mean_absolute_difference_as_percent_of_the_mean_size": 0.0, "mean_absolute_difference_in_changes_between_members_as_percent_of_their_mean_size": 10.7}, "PBEsol against r²SCAN": {"on_each_member's_sign": {"agree": 4, "disagree": 0}, "on_each_pair's_order": {"agree": 4, "disagree": 0, "too_close_to_tell": 2}, "mean_difference": -0.015, "mean_absolute_difference_as_percent_of_the_mean_size": 0.0, "mean_absolute_difference_in_changes_between_members_as_percent_of_their_mean_size": 17.5}}}, {"quantity": "shift from the substrate's own line, of a surface atom that the species has changed, in eV", "methods_and_checks": ["Plane-wave PAW DFT in VASP 6.6.1, as the difference of total energies with and without a core hole, corrected on a surface for the hole's periodic images. Each functional takes the same structure, which r²SCAN+rVV10 in our DFT code relaxed, mostly from a learned potential's proposal. Each element's binding energies are tied to one measured line, so the functionals' agreement on their size shows little, and it's their changes between members that test them. The runs have a frozen core, and on our test molecules r²SCAN's 2p shifts of Al, Si, P and S were on average 6 to 7% larger than all-electron PySCF's, by up to 0.6 eV, and some metals' were off by as large a share or more. A small shift whose initial- and final-state parts nearly cancel can be off by a larger one. A member with unlike atoms of an element gives the sort that its note names. Unless the quantity names an element, that atom can be of another element from one member to the next, as the one that binds comes first. Outside metals each face has its own zero, its vacuum level, so a change of binding energy between faces includes that of their potentials, and spectra wouldn't show it as it stands. Members can differ in their site and coverage, and their own records have the known errors."], "members": [{"member": "Ti(NMe2)4", "note": "3d5/2 of surface Zr bonded to 6 O, and to N of the species; its sort is unchecked against measurements", "r²SCAN": -0.31, "HSE06": -0.32, "PBEsol": -0.31}, {"member": "Zr(NMe2)4", "note": "3d5/2 of surface Zr bonded to 6 O, and to N of the species; its sort is unchecked against measurements", "r²SCAN": -0.27, "HSE06": -0.27}, {"member": "Sn(NMe2)4", "note": "3d5/2 of surface Zr bonded to 6 O, and to N of the species; its own record has a doubt; its sort is unchecked against measurements. Its energy was slow to settle, probably as electrons drifted into a level that the hole pulls down, so every functional's value may include some or all of that transfer.", "HSE06": -0.23, "PBEsol": -0.29}, {"member": "Hf(NMe2)4", "note": "3d5/2 of surface Zr bonded to 6 O, and to N of the species; its sort is unchecked against measurements", "r²SCAN": -0.29, "PBEsol": -0.29}]}]}